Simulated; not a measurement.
{"material": "amorphous Sc₀.₆Ga₀.₄O₁.₅ on GaN", "family": "amorphous insulators on GaN and silicon carbide", "design": {"channel": "GaN", "host": "Sc", "guest": "Ga", "share": 0.4, "nitrogen": 0}, "what": "one cell of amorphous Sc₀.₆Ga₀.₄O₁.₅", "formula": "Ga18Sc28O69", "method": "Quenched from the melt with the learned potential PET-MAD, which also gave the vibrations, and relaxed with its cell in r²SCAN (our DFT code). The gap with vibrations is from one snapshot, so its difference from the gap at rest is noisy. A gap is at Γ. It passes over one filled level for every 20 anions, and up to as many empty ones that are spread over fewer than ten atoms. The optical permittivity is from r²SCAN in VASP.", "check_against_measurements": {"summary": "Barriers for holes were compared with 18 photoemission values from three groups, mostly of simple oxides on GaN. A change of insulator within one group's values was 0.63 eV off, against 1.03 eV for predicting no change, but among the metal oxides alone it was hardly better than predicting no change. Barriers for electrons failed the same check (1.6 eV off, no better than no change), and oxynitrides, the interface's own dipole and the other properties are unchecked.", "properties": {"barrier for holes": {"bar": "missed, with an error in a change of 0.63 eV, where 0.5 was allowed and predicting no change gives 1.03", "least_change_taken_as_resolved": "0.65 eV"}}, "failed": {"barrier for electrons": "an error in a change of 1.63 eV, against a bar of 0.50 and 1.60 for predicting no change"}}, "known_limit": "Against 12 measured cases on GaN and SiC, ten of this method's conduction edges were within about 0.8 eV, as often high as low. MgO's was about 3 eV too low, and that of an oxide of Al and Ti 1.5 eV too high. So a change in the barrier for electrons between insulators was no better than predicting none.", "caveats": ["By our own rule, a cell is partly crystallised if its cations' strongest Bragg peak is over half a perfect crystal's. Glassy ones have 0.15 to 0.4 of it, and some lie between.", "The hybrid's gaps of these glasses can miss those of real films by about 2 eV either way. Silica's is 9.9 eV against a measured 8.9 (Afanas'ev and Stesmans, 2000), and MgO's barriers on GaN are 2.3 eV for holes and 0.1 for electrons, against a measured 1.2 and 2.8 (Supardan and colleagues, 2019)."], "quench_ps": 14.1, "partly_crystallised": false, "density_g_cm3": 3.943, "optical_permittivity_zz": 3.637, "gap_ev": {"r2scan": 3.983, "hse06": 5.043, "dielectric_dependent_pbe0": 6.024, "dielectric_dependent_pbe0_with_vibrations": 5.488}, "cations": {"Ga": {"anions_around": 4.333, "median_bond_angstrom": 1.88}, "Sc": {"anions_around": 5.786, "median_bond_angstrom": 2.111}}, "largest_force_left_ev_angstrom": 0.021, "structure_from_learned_potential": {"lattice_angstrom": [[11.494, 0.0, 0.0], [0.0, 11.494, 0.0], [0.0, 0.0, 11.494]], "sites_fractional": [["O", 0.0077, 0.9213, 0.6813], ["O", 0.5863, 0.2331, 0.8662], ["O", 0.2151, 0.61, 0.3823], ["O", 0.848, 0.2981, 0.9623], ["Sc", 0.9522, 0.6174, 0.0504], ["Sc", 0.2425, 0.8898, 0.5809], ["Ga", 0.0517, 0.8435, 0.0422], ["Sc", 0.9886, 0.9128, 0.5015], ["O", 0.9691, 0.8376, 0.337], ["Sc", 0.9595, 0.7713, 0.7703], ["O", 0.7292, 0.507, 0.5611], ["Sc", 0.5773, 0.0982, 0.9787], ["Sc", 0.7284, 0.3212, 0.4929], ["O", 0.4708, 0.8518, 0.2828], ["Ga", 0.6054, 0.4778, 0.6723], ["Sc", 0.9979, 0.3338, 0.8788], ["Ga", 0.8259, 0.2281, 0.1038], ["O", 0.5005, 0.5768, 0.7519], ["O", 0.6959, 0.4938, 0.8105], ["Ga", 0.7477, 0.0366, 0.4284], ["O", 0.4619, 0.3195, 0.1349], ["Ga", 0.4464, 0.3289, 0.4779], ["O", 0.3833, 0.9557, 0.5086], ["Ga", 0.9004, 0.489, 0.3173], ["O", 0.1006, 0.7007, 0.1454], ["O", 0.3296, 0.4041, 0.3963], ["Ga", 0.4523, 0.084, 0.4463], ["Sc", 0.0673, 0.3514, 0.1374], ["O", 0.0875, 0.2397, 0.9995], ["O", 0.5047, 0.4722, 0.5362], ["O", 0.6525, 0.7548, 0.1585], ["O", 0.7079, 0.9878, 0.0123], ["O", 0.6724, 0.214, 0.1296], ["Ga", 0.8683, 0.5891, 0.5813], ["O", 0.5956, 0.5303, 0.235], ["O", 0.6851, 0.7261, 0.4334], ["O", 0.8117, 0.9234, 0.5242], ["O", 0.4587, 0.1935, 0.5655], ["O", 0.4736, 0.648, 0.3883], ["Sc", 0.3266, 0.2259, 0.193], ["Sc", 0.4807, 0.6877, 0.2118], ["Sc", 0.7485, 0.8124, 0.9906], ["O", 0.9978, 0.5986, 0.675], ["Sc", 0.9079, 0.9722, 0.2118], ["O", 0.6484, 0.3196, 0.6601], ["O", 0.546, 0.0163, 0.8131], ["O", 0.5534, 0.5511, 0.0205], ["O", 0.3952, 0.7692, 0.0841], ["Sc", 0.626, 0.5577, 0.4138], ["O", 0.5902, 0.0282, 0.3821], ["Sc", 0.3975, 0.4642, 0.0558], ["Ga", 0.2528, 0.8614, 0.8405], ["Sc", 0.478, 0.8136, 0.4666], ["O", 0.3355, 0.5738, 0.1762], ["O", 0.2374, 0.9865, 0.7429], ["O", 0.9036, 0.6136, 0.425], ["O", 0.8453, 0.8746, 0.859], ["O", 0.1058, 0.1993, 0.2748], ["Sc", 0.1279, 0.7496, 0.3212], ["Ga", 0.2293, 0.4812, 0.2858], ["O", 0.3055, 0.5598, 0.932], ["Sc", 0.8175, 0.7493, 0.307], ["O", 0.8169, 0.7194, 0.6644], ["Sc", 0.8943, 0.2064, 0.6541], ["O", 0.6228, 0.7657, 0.8737], ["O", 0.2155, 0.8554, 0.9954], ["O", 0.0202, 0.7247, 0.9294], ["O", 0.3483, 0.741, 0.5597], ["Sc", 0.6038, 0.1503, 0.703], ["O", 0.1102, 0.775, 0.5128], ["O", 0.2409, 0.3764, 0.1547], ["O", 0.5762, 0.8433, 0.622], ["Sc", 0.7329, 0.3268, 0.8334], ["Ga", 0.0999, 0.0903, 0.0518], ["O", 0.1332, 0.0065, 0.481], ["O", 0.24, 0.876, 0.2855], ["Ga", 0.0863, 0.0332, 0.7679], ["O", 0.3935, 0.7948, 0.8124], ["O", 0.0356, 0.1805, 0.7529], ["O", 0.0184, 0.4633, 0.0065], ["O", 0.8427, 0.5961, 0.203], ["Sc", 0.3429, 0.9224, 0.1431], ["Ga", 0.1348, 0.6504, 0.6152], ["Sc", 0.8514, 0.0363, 0.909], ["Ga", 0.5356, 0.8615, 0.7796], ["Ga", 0.6911, 0.5963, 0.1183], ["Ga", 0.9662, 0.226, 0.3518], ["O", 0.8997, 0.0787, 0.3627], ["O", 0.9115, 0.293, 0.4869], ["O", 0.4857, 0.0226, 0.1087], ["Sc", 0.6109, 0.3441, 0.2274], ["Ga", 0.6079, 0.6072, 0.8784], ["O", 0.0431, 0.9975, 0.9237], ["O", 0.781, 0.1353, 0.7781], ["Sc", 0.3486, 0.5733, 0.4906], ["O", 0.8874, 0.3508, 0.7408], ["O", 0.7335, 0.1501, 0.5464], ["O", 0.252, 0.5435, 0.6381], ["O", 0.1771, 0.7494, 0.7452], ["O", 0.256, 0.0898, 0.1107], ["Ga", 0.7214, 0.8047, 0.5755], ["Sc", 0.1839, 0.042, 0.3197], ["O", 0.5757, 0.2954, 0.386], ["O", 0.7803, 0.6301, 0.9877], ["O", 0.344, 0.128, 0.3354], ["Sc", 0.2528, 0.6794, 0.05], ["O", 0.8938, 0.8247, 0.1043], ["O", 0.9062, 0.093, 0.0805], ["Sc", 0.6007, 0.9392, 0.2158], ["Sc", 0.3364, 0.6282, 0.7696], ["O", 0.9052, 0.3079, 0.2186], ["O", 0.7584, 0.9211, 0.2879], ["O", 0.7529, 0.4237, 0.3474], ["O", 0.0764, 0.9673, 0.1589], ["O", 0.0575, 0.4643, 0.2774]]}, "structure_after_r2scan": {"lattice_angstrom": [[11.607, -0.066, 0.156], [-0.066, 11.741, 0.278], [0.156, 0.278, 11.188]], "sites_fractional": [["O", 0.0068, 0.8783, 0.6836], ["O", 0.5497, 0.2326, 0.8619], ["O", 0.2228, 0.6145, 0.3654], ["O", 0.8078, 0.3195, 0.9964], ["Sc", 0.9659, 0.6172, 0.0525], ["Sc", 0.2357, 0.8804, 0.5751], ["Ga", 0.055, 0.8465, 0.0452], ["Sc", 0.9824, 0.8977, 0.5026], ["O", 0.961, 0.8307, 0.3394], ["Sc", 0.9245, 0.7547, 0.7856], ["O", 0.731, 0.5023, 0.559], ["Sc", 0.5746, 0.0813, 0.9397], ["Sc", 0.7315, 0.3268, 0.4948], ["O", 0.4911, 0.8749, 0.2567], ["Ga", 0.604, 0.4826, 0.6715], ["Sc", 0.9649, 0.3487, 0.9091], ["Ga", 0.8246, 0.2216, 0.1283], ["O", 0.5112, 0.5954, 0.7404], ["O", 0.6842, 0.4885, 0.8178], ["Ga", 0.7399, 0.0383, 0.4437], ["O", 0.4938, 0.3295, 0.1214], ["Ga", 0.4431, 0.344, 0.4804], ["O", 0.3747, 0.9644, 0.5036], ["Ga", 0.9173, 0.4865, 0.3194], ["O", 0.1032, 0.7055, 0.1457], ["O", 0.328, 0.4172, 0.4047], ["Ga", 0.4439, 0.0955, 0.4467], ["Sc", 0.0895, 0.3353, 0.1488], ["O", 0.0683, 0.2375, 0.9984], ["O", 0.5011, 0.4814, 0.5381], ["O", 0.6711, 0.7385, 0.156], ["O", 0.6934, 0.9841, 0.026], ["O", 0.6853, 0.1835, 0.1994], ["Ga", 0.8717, 0.5794, 0.587], ["O", 0.6077, 0.5247, 0.2323], ["O", 0.7142, 0.7085, 0.4228], ["O", 0.806, 0.9219, 0.5341], ["O", 0.4447, 0.2028, 0.5644], ["O", 0.4887, 0.6642, 0.3796], ["Sc", 0.3691, 0.2072, 0.1549], ["Sc", 0.4999, 0.6976, 0.1984], ["Sc", 0.7431, 0.8194, 0.9975], ["O", 0.9896, 0.5983, 0.6974], ["Sc", 0.9075, 0.9769, 0.2208], ["O", 0.6423, 0.3245, 0.6634], ["O", 0.5366, 0.0111, 0.7852], ["O", 0.5607, 0.571, 0.0198], ["O", 0.4042, 0.7763, 0.0775], ["Sc", 0.6302, 0.5581, 0.4078], ["O", 0.5853, 0.0363, 0.396], ["Sc", 0.4103, 0.4705, 0.0547], ["Ga", 0.2587, 0.8597, 0.837], ["Sc", 0.4731, 0.8333, 0.4461], ["O", 0.3484, 0.5738, 0.1738], ["O", 0.2221, 0.9804, 0.735], ["O", 0.9436, 0.5809, 0.4415], ["O", 0.8415, 0.8853, 0.8611], ["O", 0.1023, 0.1938, 0.2869], ["Sc", 0.129, 0.7508, 0.3238], ["Ga", 0.2393, 0.4795, 0.2815], ["O", 0.3164, 0.571, 0.9328], ["Sc", 0.8133, 0.7575, 0.2767], ["O", 0.8025, 0.7027, 0.6626], ["Sc", 0.8614, 0.198, 0.671], ["O", 0.6314, 0.7744, 0.863], ["O", 0.2219, 0.8563, 0.9966], ["O", 0.0247, 0.7338, 0.9288], ["O", 0.3484, 0.7493, 0.5417], ["Sc", 0.5754, 0.1647, 0.6892], ["O", 0.1096, 0.7645, 0.5115], ["O", 0.2651, 0.3631, 0.1506], ["O", 0.5756, 0.8352, 0.5986], ["Sc", 0.7065, 0.3211, 0.8483], ["Ga", 0.1009, 0.0893, 0.0471], ["O", 0.1245, 0.9916, 0.4719], ["O", 0.2482, 0.8776, 0.2809], ["Ga", 0.0678, 0.9937, 0.7676], ["O", 0.3994, 0.7996, 0.806], ["O", 0.9711, 0.1115, 0.7605], ["O", 0.021, 0.4627, 0.0173], ["O", 0.8553, 0.5939, 0.2029], ["Sc", 0.3555, 0.9242, 0.1395], ["Ga", 0.1273, 0.648, 0.6309], ["Sc", 0.8552, 0.0415, 0.9103], ["Ga", 0.54, 0.858, 0.7588], ["Ga", 0.7061, 0.5892, 0.1088], ["Ga", 0.9638, 0.2175, 0.3648], ["O", 0.8874, 0.0774, 0.3701], ["O", 0.9052, 0.2785, 0.5014], ["O", 0.4764, 0.063, 0.0947], ["Sc", 0.6263, 0.3447, 0.2309], ["Ga", 0.6137, 0.6186, 0.8676], ["O", 0.0443, 0.9859, 0.9361], ["O", 0.7437, 0.1418, 0.8149], ["Sc", 0.3494, 0.5875, 0.4808], ["O", 0.8731, 0.3369, 0.7618], ["O", 0.7163, 0.1491, 0.5609], ["O", 0.2525, 0.5525, 0.6365], ["O", 0.1993, 0.7464, 0.7399], ["O", 0.2512, 0.0922, 0.1048], ["Ga", 0.7212, 0.7911, 0.5602], ["Sc", 0.19, 0.0447, 0.3103], ["O", 0.5772, 0.3141, 0.3955], ["O", 0.799, 0.6403, 0.9755], ["O", 0.3535, 0.1345, 0.3183], ["Sc", 0.264, 0.6836, 0.0532], ["O", 0.8928, 0.8339, 0.1082], ["O", 0.8961, 0.094, 0.0796], ["Sc", 0.6118, 0.0041, 0.2098], ["Sc", 0.3434, 0.6362, 0.7614], ["O", 0.9179, 0.3022, 0.2251], ["O", 0.7482, 0.9249, 0.2827], ["O", 0.7678, 0.421, 0.3448], ["O", 0.0744, 0.9726, 0.1679], ["O", 0.0742, 0.457, 0.27]]}, "run_times": ["r²SCAN and HSE06 on the channel's crystal in our DFT code (4 atoms): 11 s on 16 vCPUs (Intel Xeon).", "melt, quench and vibrations of the glass with PET-MAD, 6 runs (115 atoms): 1,354 to 2,599 s each on 4 vCPUs (AMD EPYC, Intel Xeon).", "r²SCAN relaxation of the glass in our DFT code, 6 runs (115 atoms): 100 to 635 s each on 16 vCPUs (AMD EPYC, Intel Xeon).", "levels of the glass in our DFT code, once with HSE06 and twice with dielectric-dependent PBE0, 6 runs (115 atoms): 388 to 642 s each on 16 vCPUs (AMD EPYC).", "melt and quench of the insulator on the channel with PET-MAD, 10 runs (297 atoms): 1,052 to 3,020 s each on 16 vCPUs (AMD EPYC, Intel Xeon).", "r²SCAN relaxation of the stack in our DFT code, 10 runs (387 atoms): 368 to 749 s each on 16 vCPUs (AMD EPYC, Intel Xeon)."]}